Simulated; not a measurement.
{"series": "Interstitial O, in a stack of amorphous SiO₂ between Ru(0001) electrodes with 1.1 more O per nm², by its depth", "what_changes": "its depth", "about": "These values are gathered from the members' own records, and the series may have further members that aren't given here. A pair of members is compared in the methods that have both. The methods disagree on it if two put it in opposite orders, each by more than any stated margin, and it's otherwise too close to tell if one is within that margin. Signs are counted likewise. A percentage is null where the mean size is within the margin. Agreement between methods doesn't show that they're right.", "quantities": [{"quantity": "the formation energy at the electrode's Fermi level, with atoms from their elements, in eV", "methods_and_checks": ["Plane-wave PAW DFT, with waves that fade out about a cutoff of 510 eV and end at 561, a shifted 2×2×1 k-mesh and 0.2 eV of Gaussian smearing, extrapolated to none. The meta-GGA r²SCAN relaxed all the atoms, and so did the screened hybrid HSE06 for a defect that was put over 3.5 Å into the oxide. The other values, with the meta-GGA LAK's and the GGA PBEsol's, are single points on r²SCAN's structures. Each functional's last run had a search for lower electronic states, and a free spin unless a note says otherwise. A hybrid gives the oxide the widest gap of these, and is the least suited to the metal. Against 10 measured barriers for electrons, in stacks with stoichiometric interfaces, HSE06 was 1.34 eV off on average (42% of their size), mostly too low. That failed our check, as it did no better between like cases than predicting no change. Against 8 measured barriers for electrons, in stacks with oxidised interfaces, HSE06 was 0.80 eV off on average (25% of their size), mostly too low. That failed our check, as it did no better between like cases than predicting no change. A defect's shift of the barrier had the measured sign in 9 of 9 cases in HSE06, as a median over sites, though 7 of those medians were under 0.1 eV. No formation energy or size of a shift was checked. The members also differ in their sites' own bonding. The cell is neutral, so any charge on the defect comes from the electrodes, whose Fermi level sets it. Every value is for this cell's 10.5 × 10¹³ defects per cm², with no correction to a lone defect. Inside the oxide that density favours smaller charges, lowers a positive defect's levels and raises a negative one's. No value has vibrations or temperature."], "members": [{"member": "3.5 Å inside the electrode from interface 1", "note": "With a free spin HSE06 makes a false magnet of this electrode (0.32 μB on its average atom), so its values here have no spin.", "HSE06": 1.16, "LAK": 0.87, "r²SCAN": 0.95, "PBEsol": 0.93}, {"member": "1.2 Å from the electrode's outer plane at interface 1", "note": "The defect's forces on r²SCAN's structure reach 0.7 eV/Å in HSE06, so a relaxation of its own would lower that energy. With a free spin HSE06 makes a false magnet of this electrode (0.32 μB on its average atom), so its values here have no spin. It's only metastable here: a relaxation in which the atom left this region gave a lower formation energy, of about −2.88 eV in HSE06 and about −3.24 eV in r²SCAN. With a free spin HSE06 makes a false magnet of this electrode (0.32 μB on its average atom), so its values here have no spin. Another record of it has -2.48 in HSE06. Another record of it has -2.85 in LAK. Another record of it has -3.02 in r²SCAN.", "HSE06": -3.14, "LAK": -3.07, "r²SCAN": -3.2, "PBEsol": -3.27}, {"member": "5.8 Å from the electrode's outer plane at interface 1, in the amorphous SiO₂", "note": "Its charge state is 0 in HSE06 and −1 in LAK and r²SCAN. With a free spin HSE06 makes a false magnet of this electrode (0.32 μB on its average atom), which its values here include. In HSE06 the spins of far atoms differ from the clean stack's, which adds noise to that energy.", "HSE06": 0.91, "LAK": 0.45, "r²SCAN": 0.66}, {"member": "9.4 Å from the electrode's outer plane at interface 1, in the amorphous SiO₂", "note": "Its charge state is −1 in HSE06, LAK and r²SCAN. By a continuum model that is good to about a factor of two, with a charge of −1 its periodic copies raise the formation energy by roughly 0.4 eV, against a lone defect's between the same electrodes. With a free spin HSE06 makes a false magnet of this electrode (0.32 μB on its average atom), which its values here include. In HSE06 the spins of far atoms differ from the clean stack's, which adds noise to that energy.", "HSE06": 1.27, "LAK": 0.75, "r²SCAN": 0.98}, {"member": "1.1 Å from the electrode's outer plane at interface 2", "note": "The defect's forces on r²SCAN's structure reach 0.7 eV/Å in HSE06, so a relaxation of its own would lower that energy. With a free spin HSE06 makes a false magnet of this electrode (0.32 μB on its average atom), so its values here have no spin.", "HSE06": -2.87, "LAK": -2.87, "r²SCAN": -3.02, "PBEsol": -3.09}], "agreement": {"margin": 0.05, "all methods": {"on_each_member's_sign": {"agree": 5, "disagree": 0}, "on_each_pair's_order": {"agree": 9, "disagree": 1}}, "LAK against HSE06": {"on_each_member's_sign": {"agree": 5, "disagree": 0}, "on_each_pair's_order": {"agree": 9, "disagree": 1}, "mean_difference": -0.24, "mean_absolute_difference_as_percent_of_the_mean_size": 14.3, "mean_absolute_difference_in_changes_between_members_as_percent_of_their_mean_size": 12.8}, "r²SCAN against HSE06": {"on_each_member's_sign": {"agree": 5, "disagree": 0}, "on_each_pair's_order": {"agree": 9, "disagree": 0, "too_close_to_tell": 1}, "mean_difference": -0.192, "mean_absolute_difference_as_percent_of_the_mean_size": 10.3, "mean_absolute_difference_in_changes_between_members_as_percent_of_their_mean_size": 4.4}, "PBEsol against HSE06": {"on_each_member's_sign": {"agree": 3, "disagree": 0}, "on_each_pair's_order": {"agree": 3, "disagree": 0}, "mean_difference": -0.193, "mean_absolute_difference_as_percent_of_the_mean_size": 8.1, "mean_absolute_difference_in_changes_between_members_as_percent_of_their_mean_size": 2.3}}}, {"quantity": "the shift of the electron barrier at the nearer interface, in eV", "methods_and_checks": ["Plane-wave PAW DFT, with waves that fade out about a cutoff of 510 eV and end at 561, a shifted 2×2×1 k-mesh and 0.2 eV of Gaussian smearing, extrapolated to none. The meta-GGA r²SCAN relaxed all the atoms, and so did the screened hybrid HSE06 for a defect that was put over 3.5 Å into the oxide. The other values, with the meta-GGA LAK's and the GGA PBEsol's, are single points on r²SCAN's structures. Each functional's last run had a search for lower electronic states, and a free spin unless a note says otherwise. A hybrid gives the oxide the widest gap of these, and is the least suited to the metal. Against 10 measured barriers for electrons, in stacks with stoichiometric interfaces, HSE06 was 1.34 eV off on average (42% of their size), mostly too low. That failed our check, as it did no better between like cases than predicting no change. Against 8 measured barriers for electrons, in stacks with oxidised interfaces, HSE06 was 0.80 eV off on average (25% of their size), mostly too low. That failed our check, as it did no better between like cases than predicting no change. A defect's shift of the barrier had the measured sign in 9 of 9 cases in HSE06, as a median over sites, though 7 of those medians were under 0.1 eV. No formation energy or size of a shift was checked. The members also differ in their sites' own bonding. The cell is neutral, so any charge on the defect comes from the electrodes, whose Fermi level sets it. Every value is for this cell's 10.5 × 10¹³ defects per cm², with no correction to a lone defect. Inside the oxide that density favours smaller charges, lowers a positive defect's levels and raises a negative one's. No value has vibrations or temperature."], "members": [{"member": "3.5 Å inside the electrode from interface 1", "note": "With a free spin HSE06 makes a false magnet of this electrode (0.32 μB on its average atom), so its values here have no spin.", "HSE06": -0.08, "LAK": -0.08, "r²SCAN": -0.08, "PBEsol": -0.08}, {"member": "1.2 Å from the electrode's outer plane at interface 1", "note": "The defect's forces on r²SCAN's structure reach 0.7 eV/Å in HSE06, so a relaxation of its own would lower that energy. With a free spin HSE06 makes a false magnet of this electrode (0.32 μB on its average atom), so its values here have no spin. It's only metastable here: a relaxation in which the atom left this region gave a lower formation energy, of about −2.88 eV in HSE06 and about −3.24 eV in r²SCAN. With a free spin HSE06 makes a false magnet of this electrode (0.32 μB on its average atom), so its values here have no spin. Another record of it has 0.15 in HSE06. Another record of it has 0.04 in r²SCAN.", "HSE06": 0.06, "LAK": 0.04, "r²SCAN": 0.03, "PBEsol": 0.01}, {"member": "1.1 Å from the electrode's outer plane at interface 2", "note": "The defect's forces on r²SCAN's structure reach 0.7 eV/Å in HSE06, so a relaxation of its own would lower that energy. With a free spin HSE06 makes a false magnet of this electrode (0.32 μB on its average atom), so its values here have no spin.", "HSE06": 0.1, "LAK": 0.09, "r²SCAN": 0.08, "PBEsol": 0.06}], "agreement": {"margin": 0.02, "all methods": {"on_each_member's_sign": {"agree": 2, "disagree": 0, "too_close_to_tell": 1}, "on_each_pair's_order": {"agree": 3, "disagree": 0}}, "LAK against HSE06": {"on_each_member's_sign": {"agree": 3, "disagree": 0}, "on_each_pair's_order": {"agree": 3, "disagree": 0}, "mean_difference": -0.01, "mean_absolute_difference_as_percent_of_the_mean_size": 12.5, "mean_absolute_difference_in_changes_between_members_as_percent_of_their_mean_size": 11.1}, "r²SCAN against HSE06": {"on_each_member's_sign": {"agree": 3, "disagree": 0}, "on_each_pair's_order": {"agree": 3, "disagree": 0}, "mean_difference": -0.0167, "mean_absolute_difference_as_percent_of_the_mean_size": 20.8, "mean_absolute_difference_in_changes_between_members_as_percent_of_their_mean_size": 16.7}, "PBEsol against HSE06": {"on_each_member's_sign": {"agree": 2, "disagree": 0, "too_close_to_tell": 1}, "on_each_pair's_order": {"agree": 3, "disagree": 0}, "mean_difference": -0.03, "mean_absolute_difference_as_percent_of_the_mean_size": 37.5, "mean_absolute_difference_in_changes_between_members_as_percent_of_their_mean_size": 27.8}}}]}